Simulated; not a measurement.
{"formula": "Na2U2HfS6", "space_group": "C2/m", "property": "magnetic ground state among collinear orders", "method": {"name": "r²SCAN", "program": "dft", "known_error": "On compounds of Ce, Yb and the actinides in our tests, it told rightly whether a magnet has a net moment or is an antiferromagnet in 29 of 41, and gave moments to 30 of 43 that have no magnetic order. Its competing phases and elements may have used any of our builds. Put on one zero, their energies agreed within 0.13 meV per atom in nine of ten, but about one magnetic run in fifty ended in another state."}, "notes": ["The moments are spins alone, and a site's is that within a sphere whose radius is about 0.4 of its atom's shortest bond.", "The values with spin–orbit coupling rest on a further run, with no atom moved and the spins started along c. All the others leave it out. A small change in an actinide's spin doesn't show that the coupling matters little.", "The polarisation is averaged over about 0.1 eV.", "A partly filled 5f shell has several states in r²SCAN, and a calculation can end in one that is up to 0.1 eV per atom above the lowest, with another gap and another ranking of the magnetic orders.", "The moments on uranium are the spins alone, without the orbital moment, which opposes the spin and is usually as large or larger. The real moments on uranium, and their order, may be quite different, or they may vanish.", "r²SCAN can give a metal moments that are too large, or that the real one lacks, and can choose the wrong order."], "caution": "Some of these results are doubtful; see the notes after them.", "structure": {"cell": {"a": 6.891, "b": 11.728, "c": 7.06, "beta": 108.6}, "sites": [["Na", "4g", 0, 0.1681, 0], ["U", "4h", 0, 0.3355, 0.5], ["Hf", "2c", 0, 0, 0.5], ["S", "4i", 0.2299, 0, 0.2768], ["S", "8j", 0.2279, 0.1571, 0.7221]], "relaxed_in": "r²SCAN", "starting_structure": "a calculated one from the Alexandria database"}, "values": {"magnetic_order": "ferromagnetic", "kind_of_order_is_decided_in_this_method": false, "net_moment_μB_per_formula_unit": 6.0, "magnetisation_T": 0.26, "site_moments_μB": {"U": 2.46, "Hf": 0.14}, "spin_polarisation_at_fermi_level_percent": 100, "whole_band_gap_of_the_insulating_spin_eV": 2.89, "with_spin_orbit": {"sizes_of_spin_moments_μB": {"U": 2.31, "Hf": 0.15}, "net_spin_moment_μB_per_formula_unit": 5.77}, "without_it_on_the_same_k_points": {"sizes_of_spin_moments_μB": {"U": 2.46, "Hf": 0.14}, "net_spin_moment_μB_per_formula_unit": 6.0}, "list_of_orders_from_another_structure_or_filling": [{"order": "spins opposed in none of the U–U pairs at 3.85 Å, half at 4.01 Å and all at 7.03 Å", "energy_meV_per_magnetic_atom": -24}, {"order": "spins opposed in none of the U–U pairs at 3.85 Å, half at 4.01 Å and none at 7.03 Å", "energy_meV_per_magnetic_atom": -24}, {"order": "spins opposed in all of the U–U pairs at 3.85 Å, half at 4.01 Å and none at 7.03 Å", "energy_meV_per_magnetic_atom": -5.7}, {"order": "spins opposed in all of the U–U pairs at 3.85 Å, half at 4.01 Å and all at 7.03 Å", "energy_meV_per_magnetic_atom": -5.4}, {"order": "parallel spins", "energy_meV_per_magnetic_atom": 0}]}, "ground_state": {"method": "r²SCAN", "program": "dft", "energy_above_hull_meV_per_atom": 57}, "notes_on_the_results": {"notes": ["By their coarse meshes of k-points, the list's energies can be several meV off.", "The magnetic order is undecided, since an order that lay near or below parallel spins in rougher runs has no final run on this structure. The values are for the lowest that has one.", "This is the lowest state found from 13 collinear starts. The list's distances and energies, per U, are from rougher runs with fewer k-points, on the structure to which parallel spins first relaxed. With the two compared states relaxed and with the full k-points, the best other state lies 14.8 meV per U higher. The list leaves out further states, from +1.5 up.", "Parallel spins gain 41 meV per U in another structure, to which an opposed order led. Much of that gain may come from another filling of the f orbitals, and not from the atoms' moves.", "Another order, which lay 5.7 meV per U below parallel spins in the rougher runs, has no final run on this state's structure. So their lead may be smaller.", "The list is from before parallel spins gained 41 meV per U, so its differences hold much of that gain, and aren't couplings of the spins.", "It is a half-metal, with its gap in the minority spin. r²SCAN puts the filled 5f levels of uranium too high and the empty ones too low, which can close a gap, and then makes its magnetic order and spin polarisation unreliable.", "The ground state's bands, in r²SCAN, touch or overlap only slightly, and that functional can close a real gap."]}}